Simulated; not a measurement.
{"material": "amorphous SiO₂/largely crystalline HfO₂ with an oxide layer of 75% Sc and 25% In", "family": "dipole layers between amorphous silica and largely crystalline hafnia", "design": {"dopant": "Sc", "codopant": "In", "share": 25}, "added_cations_1e14_per_cm2": {"In": 1.81, "Sc": 5.44}, "method": "Learned potentials made this structure. NEP89 quenched the two films, and PET-MAD relaxed them, and then, with every mass set to 25 u, melted the middle of the stack at 5000 K, held it at 3200 K for 4.5 ps, cooled it to 1400 K in 9 ps and then to 100 K, and relaxed it. r²SCAN at 500 eV (PAW, Γ point, dipole correction) then relaxed it for up to 12 steps, towards 0.12 eV/Å. Atoms tagged 0 stayed where the potentials put them, and those tagged 2 moved as one body. The undoped stacks' and crystalline oxides' values were calculated beforehand in the DFT code, with the same PAW files. A threshold shift is the vacuum step of a blank, which is the same stack with a layer of HfO₂, less this stack's.", "check_against_measurements": "This method missed its check: for six elements, differences between mean shifts were 0.32 V off, where 0.25 was allowed and predicting no change gives 0.44. That supports a large change's direction, and not its size. The other quantities are unchecked. No measured shift was compared for In. Measured with Sc alone, in other stacks: −0.05 V for a whole film of its oxide, with fixed charge taken out (Adachi et al., ECS Transactions 11(4), 157, 2007).", "limits": "There is no silicon channel, gate metal or fixed charge, and the layer was put at the interface by hand. The potentials have no explicit long-range electrostatics. PET-MAD's energies favour large dipoles more than r²SCAN's do, so it probably exaggerates differences between layers. The slab's free faces can set its gap. The melt's height is fixed by an assumed volume for each oxide, which the added thickness mostly repeats.", "note": "This is one small glass. Its step scatters from glass to glass by 0.6 to 1.2 V, depending on the layer, so only the mean of many is a prediction. A state's shares are as the DFT code divides it among the atoms, and another division would give other shares.", "zero_of_the_shifts": "The blank only adds HfO₂ to HfO₂, which should shift nothing, yet its vacuum step lies 0.26 ± 0.05 V from that of the stack with no layer, for an unknown cause. So the zero of these shifts is unsure by about that much, and those from the blank were mostly more negative than the measured ones. This layer's mean shift is negative from the blank and positive from the stack with no layer, so the calculation doesn't show which way it moves a threshold.", "threshold_shift_of_all_cells_V": {"mean": -0.006, "standard_error": 0.071, "cells": 124, "mean_from_the_stack_with_no_layer": 0.261}, "r2SCAN": {"vacuum_step_hafnia_less_silica_eV": -0.963, "slab_gap_eV": 3.964, "highest_filled_state_shares": {"Si": 0.01, "O": 0.91, "Hf": 0.04, "Sc": 0.05, "In": 0.0}, "lowest_empty_state_shares": {"Si": 0.07, "O": 0.56, "Hf": 0.1, "Sc": 0.06, "In": 0.21}, "threshold_shift_V": -0.832, "largest_force_left_eV_per_angstrom": 0.109, "dopants": {"In": {"effective_coordination_number": 4.25, "oxygen_bond_angstrom": 2.087, "share_of_its_oxygens_on_Si": 0.5, "share_of_its_oxygens_on_Hf": 0.62}, "Sc": {"effective_coordination_number": 4.8, "oxygen_bond_angstrom": 2.064, "share_of_its_oxygens_on_Si": 0.46, "share_of_its_oxygens_on_Hf": 0.54}}, "Si_O_Si_bridges": 39, "oxygens_on_one_Si": 17, "O_O_bonds": 0}, "structure_from_the_learned_potentials": {"cell_angstrom": [10.5, 10.5, 29.0], "elements": "Si O O Si O O Si O O O O O O O O O O O Si Si O Si O O O O Si Si O O Si O O Si Si O Si O Si Si O O O O Si Si O O O O O O O Si Si O O O Si Si Si O O Si O O O Si O O O Si O O O O Hf O O O O Hf O O O O Hf O O O O O O Hf O Hf O O Hf O O O O Hf Hf Hf Hf Hf O Hf Hf Hf Hf O Hf Hf Hf O Hf O O O O Hf O Hf O O O O O O O O O O Hf O O Hf O Hf O O Sc In O O O O O O Sc O O Sc Sc O In Sc Sc O O O", "tags": "00100110100011011001000010011011101100100111100001101101110010010111010111121121111211222212122221221222112121112122112211122111221212221122211211111111111111111111", "positions_angstrom": [[9.808, 4.388, 6.131], [6.827, 3.411, 7.924], [3.157, 3.445, 13.348], [0.954, 9.727, 6.578], [6.502, 7.398, 5.582], [4.911, 6.762, 10.034], [2.928, 4.474, 9.277], [2.878, 5.903, 8.486], [8.495, 7.451, 9.919], [0.759, 0.532, 5.592], [5.803, 4.938, 6.134], [9.678, 7.114, 7.586], [7.524, 6.099, 14.066], [6.071, 2.834, 10.561], [9.866, 4.404, 7.745], [2.979, 8.316, 9.259], [9.25, 1.582, 12.139], [4.779, 7.23, 7.419], [6.358, 0.833, 6.566], [2.754, 3.112, 14.875], [8.28, 4.0, 5.736], [10.03, 7.358, 6.023], [0.396, 3.266, 5.638], [7.738, 0.859, 7.465], [6.14, 8.151, 12.118], [0.888, 8.255, 5.897], [6.811, 3.658, 6.328], [9.923, 7.048, 10.613], [2.321, 9.7, 11.279], [4.859, 0.7, 7.282], [0.005, 4.241, 9.202], [2.176, 7.022, 11.519], [5.516, 0.011, 15.529], [3.263, 0.778, 7.716], [5.765, 3.311, 9.128], [3.16, 4.459, 10.861], [3.914, 7.117, 8.762], [10.159, 9.804, 7.6], [8.242, 2.251, 13.192], [6.037, 6.415, 6.777], [4.265, 3.652, 8.743], [4.225, 0.708, 17.689], [5.711, 4.079, 13.603], [1.536, 3.752, 8.963], [5.504, 6.797, 11.566], [0.844, 1.93, 6.443], [7.196, 6.24, 7.936], [6.655, 10.052, 5.585], [10.175, 5.834, 5.456], [1.054, 1.397, 10.834], [10.467, 5.638, 9.995], [2.39, 1.992, 7.006], [0.419, 8.249, 10.163], [2.558, 0.735, 10.831], [7.415, 8.677, 5.979], [6.722, 1.692, 13.261], [9.731, 3.16, 10.114], [3.165, 0.896, 9.308], [9.21, 0.554, 8.112], [8.287, 7.394, 8.354], [9.975, 1.664, 10.696], [6.299, 2.237, 5.721], [8.869, 8.301, 5.335], [1.988, 8.304, 10.576], [10.222, 1.77, 7.642], [9.674, 6.862, 12.168], [8.316, 3.921, 12.996], [6.948, 4.906, 13.085], [7.6, 8.695, 7.622], [9.178, 0.613, 9.723], [2.43, 9.941, 7.246], [4.041, 0.425, 16.063], [1.201, 3.014, 15.353], [9.91, 7.718, 20.02], [6.272, 5.762, 19.944], [6.261, 9.007, 23.654], [2.728, 5.409, 12.527], [2.521, 7.716, 19.283], [2.763, 9.01, 23.656], [3.115, 4.491, 15.696], [0.115, 7.091, 17.702], [8.176, 6.643, 19.579], [4.924, 8.38, 18.487], [4.508, 6.604, 21.651], [0.962, 4.692, 17.955], [7.638, 8.47, 15.519], [4.506, 2.606, 23.228], [9.759, 6.568, 23.613], [1.01, 9.329, 21.842], [2.76, 3.755, 23.665], [5.262, 7.734, 15.615], [6.257, 1.314, 23.598], [3.653, 1.348, 11.793], [2.76, 10.444, 22.122], [1.002, 1.359, 21.643], [6.262, 10.445, 22.126], [4.506, 1.354, 21.642], [9.648, 2.104, 17.56], [9.761, 10.448, 22.128], [9.761, 9.012, 23.66], [2.362, 7.015, 16.107], [4.511, 9.327, 21.837], [8.01, 1.358, 21.646], [4.511, 7.86, 23.232], [9.93, 9.091, 18.576], [8.038, 1.26, 19.164], [1.007, 2.606, 23.233], [4.599, 1.392, 19.593], [6.254, 3.755, 23.655], [6.226, 4.274, 18.152], [0.992, 6.278, 19.434], [1.04, 8.785, 15.89], [8.012, 7.861, 23.233], [4.934, 3.213, 19.186], [6.258, 5.195, 22.132], [2.758, 5.196, 22.138], [4.326, 6.636, 19.522], [9.689, 9.21, 16.591], [1.01, 7.863, 23.238], [9.758, 1.316, 23.603], [4.751, 5.683, 17.791], [1.149, 5.252, 13.806], [3.11, 9.615, 16.191], [9.76, 5.198, 22.139], [8.013, 6.607, 21.65], [1.144, 5.376, 15.954], [9.518, 0.107, 19.819], [6.294, 0.446, 19.943], [8.01, 4.081, 21.845], [8.014, 9.329, 21.84], [2.788, 5.371, 20.021], [2.76, 6.568, 23.609], [10.424, 7.157, 15.043], [2.756, 1.313, 23.593], [1.009, 4.082, 21.85], [6.263, 6.565, 23.603], [3.124, 9.406, 18.381], [8.747, 1.887, 14.718], [4.505, 4.078, 21.84], [8.008, 2.609, 23.232], [9.757, 3.758, 23.665], [9.512, 4.09, 17.892], [3.013, 0.121, 19.947], [1.006, 6.609, 21.655], [6.414, 9.034, 16.988], [10.474, 1.375, 15.786], [7.355, 0.434, 17.469], [4.448, 6.372, 12.808], [0.881, 10.378, 14.818], [1.226, 9.657, 17.853], [7.852, 3.236, 19.005], [7.95, 5.584, 17.812], [5.0, 2.577, 12.41], [9.683, 5.181, 19.85], [9.636, 4.898, 15.994], [8.895, 7.172, 16.41], [9.687, 5.765, 13.702], [6.615, 5.567, 11.619], [6.902, 1.575, 15.675], [4.171, 6.218, 15.983], [6.467, 7.896, 14.072], [3.556, 1.752, 15.304], [7.94, 8.192, 18.285], [6.33, 3.321, 16.491]]}, "structure_after_r2SCAN": {"cell_angstrom": [10.5, 10.5, 29.0], "elements": "Si O O Si O O Si O O O O O O O O O O O Si Si O Si O O O O Si Si O O Si O O Si Si O Si O Si Si O O O O Si Si O O O O O O O Si Si O O O Si Si Si O O Si O O O Si O O O Si O O O O Hf O O O O Hf O O O O Hf O O O O O O Hf O Hf O O Hf O O O O Hf Hf Hf Hf Hf O Hf Hf Hf Hf O Hf Hf Hf O Hf O O O O Hf O Hf O O O O O O O O O O Hf O O Hf O Hf O O Sc In O O O O O O Sc O O Sc Sc O In Sc Sc O O O", "tags": "00100110100011011001000010011011101100100111100001101101110010010111010111121121111211222212122221221222112121112122112211122111221212221122211211111111111111111111", "positions_angstrom": [[9.808, 4.388, 6.131], [6.827, 3.411, 7.924], [3.27, 3.588, 13.284], [0.954, 9.727, 6.578], [6.502, 7.398, 5.582], [4.941, 6.795, 10.016], [2.932, 4.482, 9.273], [2.878, 5.903, 8.486], [8.529, 7.48, 9.908], [0.759, 0.532, 5.592], [5.803, 4.938, 6.134], [9.678, 7.114, 7.586], [7.633, 6.264, 13.994], [6.102, 2.968, 10.595], [9.866, 4.404, 7.745], [3.017, 8.347, 9.245], [9.346, 1.655, 12.125], [4.779, 7.23, 7.419], [6.358, 0.833, 6.566], [2.972, 3.372, 14.851], [8.28, 4.0, 5.736], [10.03, 7.358, 6.023], [0.396, 3.266, 5.638], [7.738, 0.859, 7.465], [6.232, 8.304, 11.99], [0.888, 8.255, 5.897], [6.811, 3.658, 6.328], [9.975, 7.102, 10.576], [2.348, 9.774, 11.27], [4.859, 0.7, 7.282], [0.021, 4.27, 9.195], [2.239, 7.131, 11.525], [5.784, 0.28, 15.467], [3.263, 0.778, 7.716], [5.774, 3.352, 9.14], [3.172, 4.55, 10.844], [3.914, 7.117, 8.762], [10.159, 9.804, 7.6], [8.401, 2.418, 13.163], [6.037, 6.415, 6.777], [4.265, 3.652, 8.743], [4.5, 1.028, 17.595], [5.84, 4.216, 13.522], [1.545, 3.758, 8.957], [5.6, 6.92, 11.517], [0.844, 1.93, 6.443], [7.196, 6.24, 7.936], [6.655, 10.052, 5.585], [10.175, 5.834, 5.456], [1.118, 1.479, 10.804], [10.501, 5.673, 9.979], [2.39, 1.992, 7.006], [0.476, 8.288, 10.097], [2.615, 0.809, 10.832], [7.415, 8.677, 5.979], [6.888, 1.85, 13.285], [9.743, 3.19, 10.093], [3.202, 0.912, 9.303], [9.21, 0.554, 8.112], [8.287, 7.394, 8.354], [10.032, 1.702, 10.668], [6.299, 2.237, 5.721], [8.869, 8.301, 5.335], [2.029, 8.381, 10.554], [10.222, 1.77, 7.642], [9.754, 6.973, 12.133], [8.448, 4.078, 12.923], [7.074, 5.056, 13.016], [7.6, 8.695, 7.622], [9.222, 0.63, 9.725], [2.43, 9.941, 7.246], [4.316, 0.716, 15.983], [1.472, 3.259, 15.446], [10.162, 8.085, 19.875], [6.523, 6.112, 19.829], [6.514, 9.378, 23.536], [2.855, 5.533, 12.504], [2.77, 8.061, 19.163], [3.016, 9.381, 23.538], [3.356, 4.822, 15.534], [0.394, 7.449, 17.568], [8.431, 6.991, 19.471], [5.162, 8.719, 18.371], [4.761, 6.975, 21.534], [1.196, 5.039, 17.858], [7.88, 8.716, 15.404], [4.759, 2.978, 23.11], [10.012, 6.939, 23.495], [1.262, 9.7, 21.725], [3.012, 4.126, 23.547], [5.506, 8.059, 15.468], [6.51, 1.685, 23.481], [3.728, 1.431, 11.772], [3.013, 10.815, 22.004], [1.255, 1.73, 21.525], [6.514, 10.816, 22.008], [4.758, 1.725, 21.524], [9.883, 2.43, 17.509], [10.014, 10.819, 22.011], [10.014, 9.383, 23.542], [2.611, 7.342, 15.95], [4.764, 9.698, 21.719], [8.263, 1.729, 21.528], [4.764, 8.232, 23.114], [10.149, 9.463, 18.44], [8.289, 1.625, 19.091], [1.26, 2.977, 23.115], [4.839, 1.743, 19.486], [6.507, 4.126, 23.538], [6.475, 4.625, 18.054], [1.246, 6.643, 19.32], [1.287, 9.103, 15.75], [8.265, 8.232, 23.115], [5.185, 3.558, 19.064], [6.511, 5.566, 22.014], [3.011, 5.567, 22.02], [4.575, 6.979, 19.391], [9.934, 9.551, 16.438], [1.263, 8.234, 23.12], [10.011, 1.687, 23.485], [5.013, 6.035, 17.646], [1.274, 5.412, 13.768], [3.359, 9.932, 16.103], [10.013, 5.569, 22.021], [8.266, 6.978, 21.533], [1.383, 5.711, 15.882], [9.765, 0.458, 19.717], [6.536, 0.814, 19.84], [8.263, 4.452, 21.728], [8.267, 9.7, 21.722], [3.039, 5.729, 19.9], [3.013, 6.938, 23.491], [10.658, 7.441, 14.932], [3.008, 1.684, 23.476], [1.262, 4.453, 21.733], [6.516, 6.936, 23.485], [3.348, 9.755, 18.281], [8.972, 2.153, 14.68], [4.758, 4.449, 21.722], [8.261, 2.98, 23.115], [10.01, 4.128, 23.547], [9.753, 4.416, 17.804], [3.252, 0.474, 19.835], [1.259, 6.98, 21.537], [6.651, 9.32, 16.881], [10.694, 1.63, 15.752], [7.628, 0.733, 17.41], [4.568, 6.516, 12.783], [1.155, 10.713, 14.699], [1.457, 9.992, 17.729], [8.091, 3.598, 18.931], [8.216, 5.926, 17.711], [5.094, 2.644, 12.456], [9.932, 5.542, 19.746], [9.865, 5.209, 15.901], [9.15, 7.498, 16.324], [9.824, 5.934, 13.715], [6.73, 5.716, 11.56], [7.127, 1.875, 15.652], [4.414, 6.547, 15.823], [6.719, 8.149, 13.941], [3.891, 2.069, 15.228], [8.195, 8.522, 18.156], [6.647, 3.672, 16.407]]}, "run_times": ["melt and quench of 2 cells with the learned potential PET-MAD, 64 runs (164 atoms): 2,433 to 5,319 s each on 4 vCPUs (AMD EPYC, Intel Xeon).", "r²SCAN relaxation, 126 runs (164 atoms): 102 to 1,076 s each on 16 vCPUs (AMD EPYC, Intel Xeon).", "HSE06 single point, 4 runs (164 atoms): 652 to 1,494 s each on 16 vCPUs (AMD EPYC, Intel Xeon)."]}